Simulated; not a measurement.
{"formula": "CaScAu2", "space_group": "P4/mmm", "property": "electric field gradients and quadrupole couplings", "method": {"name": "r²SCAN", "program": "dft", "known_error": "These runs use's own PAW data, which differ from the ground state's."}, "notes": ["The gradients are for atoms at rest. Vzz is the tensor's principal value of largest size. A coupling is the size of eQVzz/h, for the isotope's tabulated quadrupole moment Q (Stone, IAEA, INDC(NDS)-0833, 2021).", "Spin–orbit coupling is left out, which can move the gradients at and beside Au. In our tests it moved some heavy elements' by next to nothing, and Bi's in Bi₂Se₃ by over half."], "caution": "Some of these results are doubtful; see the notes after them.", "values": {"sites": {"Ca": {"Vzz_1e21_V_per_m2": 1.73, "asymmetry": 0.0, "isotope": "43Ca", "quadrupole_coupling_size_MHz": 1.7, "highest_NQR_line_MHz": 0.365}, "Sc": {"Vzz_1e21_V_per_m2": -1.49, "asymmetry": 0.0, "isotope": "45Sc", "quadrupole_coupling_size_MHz": 7.94, "highest_NQR_line_MHz": 1.7}, "Au": {"Vzz_1e21_V_per_m2": -17.2, "asymmetry": 0.87, "Vzz_axis": "at right angles to c", "isotope": "197Au", "quadrupole_coupling_size_MHz": 227, "highest_NQR_line_MHz": 127}}}, "structure": {"cell": {"a": 4.97, "c": 3.4}, "sites": [["Ca", "1a", 0, 0, 0], ["Sc", "1c", 0.5, 0.5, 0], ["Au", "2e", 0, 0.5, 0.5]], "relaxed_in": "r²SCAN", "starting_structure": "a calculated one from the Alexandria database"}, "ground_state": {"method": "r²SCAN", "program": "dft", "energy_above_hull_meV_per_atom": 62, "magnetic_order": "none"}, "notes_on_the_results": {"notes": ["By Löwdin's projections in the DFT code, Au's d orbitals hold 9.65 electrons, and dxy + dx²−y² − (dxz + dyz)/2 − dz² is +0.02, with z along the axis of Vzz. These counts move charge from anions to cations, so they compare only between sites with like neighbours, and to about 0.03 electron. A positive imbalance makes Vzz more positive, but uneven p orbitals, which aren't counted, often outweigh it.", "The gradient at Au is less sure than the known error says. Those of linear gold(I) were 11 to 38% too small, and those of square-planar gold(III) up to 1.9 mm/s off, most of all where the measured one is near zero.", "At Ca and Sc, a coarser mesh of k-points may change the gradient by up to a quarter, or by 0.04 × 10²¹ V/m² where it is small.", "Where the asymmetry is near 1, Vzz's sign and axis say little."]}, "run_times": {"this_property": ["r²SCAN single point with electric field gradients (4 atoms, 11,776 k-points): 42 s on 4 vCPUs (Intel Xeon).", "r²SCAN single point with electric field gradients on a coarser k-mesh as a check (4 atoms, 4,608 k-points): 30 s on 4 vCPUs (Intel Xeon).", "r²SCAN single point (4 atoms, 2,560 k-points): 46 s on 4 vCPUs (Intel Xeon).", "Together these used 7.9 vCPU-minutes."]}}